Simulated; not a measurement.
{"material": "amorphous SiO₂/largely crystalline HfO₂ with an oxide layer of 75% Ho and 25% Ge", "family": "dipole layers between amorphous silica and largely crystalline hafnia", "design": {"dopant": "Ho", "codopant": "Ge", "share": 25}, "added_cations_1e14_per_cm2": {"Ge": 1.81, "Ho": 5.44}, "method": "Learned potentials made this structure. NEP89 quenched the two films, and PET-MAD relaxed them, and then, with every mass set to 25 u, melted the middle of the stack at 5000 K, held it at 3200 K for 4.5 ps, cooled it to 1400 K in 9 ps and then to 100 K, and relaxed it. r²SCAN in our DFT code at 500 eV (PAW, Γ point, dipole correction) then relaxed it for up to 12 steps, towards 0.12 eV/Å. Atoms tagged 0 stayed where the potentials put them, and those tagged 2 moved as one body. The undoped stacks' and crystalline oxides' values were calculated beforehand in our DFT code, with the same PAW files. A threshold shift is the vacuum step of a blank, which is the same stack with a layer of HfO₂, less this stack's. The learned potential is poor for open 4f shells, so it melted Y in place of Ho, and only the DFT relaxation tells the two apart. There Ho is trivalent, with its 4f electrons held in the core, so their levels are left out of the gap.", "check_against_measurements": "This method missed its check: for six elements, differences between mean shifts were 0.32 V off, where 0.25 was allowed and predicting no change gives 0.44. That supports a large change's direction, and not its size. The other quantities are unchecked. No measured shift was compared for Ge. No measured shift was compared for Ho.", "limits": "There is no silicon channel, gate metal or fixed charge, and the layer was put at the interface by hand. The potentials have no explicit long-range electrostatics. PET-MAD's energies favour large dipoles more than r²SCAN's do, so it probably exaggerates differences between layers. The slab's free faces can set its gap. The melt's height is fixed by an assumed volume for each oxide, which the added thickness mostly repeats.", "note": "This is one small glass. Its step scatters from glass to glass by 0.6 to 1.2 V, depending on the layer, so only the mean of many is a prediction. A state's shares are as our DFT code divides it among the atoms, and another division would give other shares.", "caution": "Some of these results are doubtful; see the notes after them.", "zero_of_the_shifts": "The blank only adds HfO₂ to HfO₂, which should shift nothing, yet its vacuum step lies 0.26 ± 0.05 V from that of the stack with no layer, for an unknown cause. So the zero of these shifts is unsure by about that much, and those from the blank were mostly more negative than the measured ones.", "threshold_shift_of_all_cells_V": {"mean": -0.332, "standard_error": 0.077, "cells": 127, "mean_from_the_stack_with_no_layer": -0.067}, "r2SCAN": {"vacuum_step_hafnia_less_silica_eV": 0.019, "slab_gap_eV": 3.392, "highest_filled_state_shares": {"O": 0.95, "Si": 0.0, "Hf": 0.05, "Ho": 0.0, "Ge": 0.0}, "lowest_empty_state_shares": {"O": 0.61, "Si": 0.05, "Hf": 0.12, "Ho": 0.15, "Ge": 0.07}, "threshold_shift_V": -1.659, "largest_force_left_eV_per_angstrom": 0.62, "dopants": {"Ge": {"effective_coordination_number": 3.98, "oxygen_bond_angstrom": 1.764, "share_of_its_oxygens_on_Si": 0.12, "share_of_its_oxygens_on_Hf": 0.38}, "Ho": {"effective_coordination_number": 4.67, "oxygen_bond_angstrom": 2.216, "share_of_its_oxygens_on_Si": 0.42, "share_of_its_oxygens_on_Hf": 0.42}}, "Si_O_Si_bridges": 42, "oxygens_on_one_Si": 12, "O_O_bonds": 0}, "HSE06_on_that_structure": {"vacuum_step_hafnia_less_silica_eV": -0.002, "slab_gap_eV": 4.375}, "structure_from_the_learned_potentials": {"cell_angstrom": [10.5, 10.5, 29.0], "elements": "O O Si O Si O Si O O O O Si O Si O O Si O O O O O O Si O O O O Si O O O Si Si Si O O Si O O Si O Si O O Si Si O O Si O Si Si O Si Si O O O O O O O O O O O Si O O Si Si O O Hf Hf O O O Hf Hf O O O O Hf Hf O Hf O Hf Hf O O O O O O O Hf Hf O O O O O O O O O Hf Hf O O O Hf Hf O O Hf O Hf O O O O Hf O Hf Hf O Hf Hf O O O O O Hf O Hf O O O Ho Ho Ho O Ge O O O Ge O O O Ho Ho O Ho O O O O O", "tags": "000011001110110101010000001100001000010110110011101011110100011001001010111221221112122122212111212211112111122112121222212221112221122212121221111111111111111111111", "positions_angstrom": [[2.664, 7.051, 7.375], [5.564, 3.476, 7.846], [6.219, 0.589, 6.876], [2.446, 10.055, 8.786], [4.062, 3.266, 11.785], [6.128, 9.652, 9.536], [6.163, 3.412, 6.346], [1.375, 8.033, 5.342], [8.243, 7.78, 12.758], [7.223, 7.162, 10.088], [2.356, 9.768, 12.499], [8.824, 4.387, 7.164], [4.714, 4.441, 12.694], [6.098, 1.16, 12.284], [7.292, 1.156, 7.988], [1.54, 5.468, 10.721], [5.41, 6.345, 5.852], [4.148, 6.916, 9.786], [6.736, 7.254, 5.543], [0.604, 10.32, 10.428], [0.376, 8.959, 7.593], [8.032, 5.595, 7.844], [9.531, 3.603, 8.404], [0.558, 3.048, 8.426], [3.46, 4.846, 8.424], [6.916, 9.828, 6.142], [4.589, 1.789, 12.121], [6.932, 1.359, 10.819], [0.179, 8.973, 5.995], [4.008, 6.889, 5.158], [3.392, 2.081, 8.446], [5.607, 4.732, 5.528], [1.197, 3.937, 11.166], [7.649, 8.38, 6.334], [3.836, 6.4, 8.302], [9.908, 4.815, 6.023], [5.872, 1.86, 5.879], [0.921, 10.39, 12.068], [5.21, 6.528, 7.451], [1.125, 7.903, 9.855], [0.624, 2.232, 14.151], [7.77, 8.082, 7.944], [7.385, 8.624, 9.383], [9.645, 6.226, 9.924], [9.162, 8.438, 5.696], [3.307, 0.58, 7.824], [8.144, 5.861, 9.493], [0.708, 1.402, 12.713], [10.282, 3.933, 11.874], [0.934, 4.253, 5.918], [2.491, 3.352, 11.918], [4.21, 3.451, 8.71], [7.216, 0.437, 9.509], [5.881, 10.235, 12.915], [1.031, 9.355, 9.128], [9.789, 8.075, 13.201], [0.987, 2.714, 5.296], [4.628, 3.651, 10.29], [1.383, 4.032, 7.447], [1.86, 5.415, 5.284], [4.829, 0.07, 7.572], [1.135, 2.957, 9.882], [8.454, 9.844, 9.737], [2.594, 0.757, 6.369], [7.766, 3.491, 6.364], [6.902, 2.278, 13.187], [0.278, 0.039, 5.488], [2.464, 6.873, 5.755], [9.85, 7.889, 14.811], [0.528, 1.597, 7.678], [0.497, 6.707, 10.716], [1.073, 1.298, 6.148], [7.062, 3.197, 16.259], [10.032, 10.424, 20.134], [6.3, 3.429, 18.303], [2.467, 8.663, 23.421], [0.996, 8.666, 22.028], [9.831, 2.033, 17.881], [8.967, 8.674, 21.82], [2.469, 1.661, 23.421], [8.747, 8.71, 19.721], [7.521, 10.317, 19.894], [3.668, 7.413, 15.02], [1.321, 10.414, 23.842], [1.21, 3.754, 14.171], [2.468, 5.159, 23.419], [10.385, 3.412, 22.306], [3.681, 10.107, 15.913], [7.722, 5.164, 23.405], [3.766, 6.911, 23.791], [5.131, 6.913, 22.315], [0.91, 3.233, 18.512], [3.765, 10.412, 23.796], [4.702, 1.876, 17.874], [7.261, 5.247, 13.539], [9.81, 8.362, 17.907], [8.968, 1.663, 21.823], [5.506, 7.35, 12.853], [1.0, 5.161, 22.022], [5.129, 10.413, 22.318], [3.719, 5.158, 19.746], [10.147, 3.358, 20.169], [7.334, 1.544, 18.1], [10.184, 6.998, 20.153], [3.713, 8.667, 21.835], [2.053, 3.726, 16.932], [7.065, 7.49, 15.398], [5.057, 6.681, 20.156], [3.979, 3.115, 15.276], [6.243, 8.664, 22.022], [5.132, 3.412, 22.315], [8.796, 5.138, 19.688], [4.989, 3.337, 20.083], [6.245, 1.661, 22.029], [7.684, 6.909, 19.924], [10.386, 6.913, 22.304], [0.762, 6.937, 18.416], [9.018, 6.916, 23.773], [6.575, 10.411, 23.84], [7.72, 8.664, 23.407], [8.971, 5.165, 21.82], [6.149, 6.8, 18.515], [1.321, 3.413, 23.842], [9.016, 10.416, 23.784], [3.717, 1.66, 21.835], [7.306, 8.504, 17.976], [8.569, 1.831, 16.332], [7.42, 5.211, 18.111], [7.723, 1.662, 23.411], [10.383, 10.416, 22.308], [3.765, 3.408, 23.791], [3.02, 1.677, 16.447], [8.739, 1.503, 19.725], [6.245, 5.164, 22.021], [6.576, 3.416, 23.836], [1.324, 6.91, 23.836], [2.41, 3.524, 19.825], [9.016, 3.415, 23.776], [8.593, 8.549, 16.274], [3.717, 5.159, 21.835], [3.641, 1.785, 19.704], [0.999, 1.664, 22.026], [6.577, 6.915, 23.835], [4.71, 0.135, 20.07], [4.092, 9.142, 13.563], [5.439, 5.981, 11.133], [5.908, 3.688, 14.538], [10.373, 5.129, 18.201], [3.477, 8.369, 16.502], [4.891, 5.083, 18.028], [10.196, 9.566, 12.781], [9.544, 2.365, 14.629], [7.004, 7.02, 13.728], [7.662, 3.393, 19.813], [0.191, 7.052, 12.278], [2.143, 1.443, 18.296], [8.309, 3.752, 12.235], [2.584, 4.83, 15.226], [1.915, 7.815, 17.027], [5.918, 10.29, 18.357], [4.773, 8.245, 17.683], [2.322, 6.409, 19.39], [8.252, 10.427, 15.969], [7.434, 4.762, 10.461], [1.465, 1.39, 15.267]]}, "structure_after_r2SCAN": {"cell_angstrom": [10.5, 10.5, 29.0], "elements": "O O Si O Si O Si O O O O Si O Si O O Si O O O O O O Si O O O O Si O O O Si Si Si O O Si O O Si O Si O O Si Si O O Si O Si Si O Si Si O O O O O O O O O O O Si O O Si Si O O Hf Hf O O O Hf Hf O O O O Hf Hf O Hf O Hf Hf O O O O O O O Hf Hf O O O O O O O O O Hf Hf O O O Hf Hf O O Hf O Hf O O O O Hf O Hf Hf O Hf Hf O O O O O Hf O Hf O O O Ho Ho Ho O Ge O O O Ge O O O Ho Ho O Ho O O O O O", "tags": "000011001110110101010000001100001000010110110011101011110100011001001010111221221112122122212111212211112111122112121222212221112221122212121221111111111111111111111", "positions_angstrom": [[2.664, 7.051, 7.375], [5.564, 3.476, 7.846], [6.219, 0.589, 6.876], [2.446, 10.055, 8.786], [4.038, 3.229, 11.776], [6.121, 9.664, 9.54], [6.163, 3.412, 6.346], [1.375, 8.033, 5.342], [8.366, 7.75, 12.612], [7.218, 7.152, 10.074], [2.421, 9.624, 12.312], [8.824, 4.387, 7.164], [4.747, 4.388, 12.638], [6.017, 1.133, 12.293], [7.292, 1.156, 7.988], [1.503, 5.35, 10.6], [5.41, 6.345, 5.852], [4.164, 6.902, 9.782], [6.736, 7.254, 5.543], [0.557, 10.173, 10.375], [0.376, 8.959, 7.593], [8.032, 5.595, 7.844], [9.531, 3.603, 8.404], [0.558, 3.048, 8.426], [3.46, 4.846, 8.424], [6.916, 9.828, 6.142], [4.52, 1.724, 12.018], [6.944, 1.385, 10.827], [0.179, 8.973, 5.995], [4.008, 6.889, 5.158], [3.392, 2.081, 8.446], [5.607, 4.732, 5.528], [1.139, 3.86, 11.159], [7.649, 8.38, 6.334], [3.836, 6.4, 8.302], [9.908, 4.815, 6.023], [5.872, 1.86, 5.879], [0.987, 10.284, 11.983], [5.21, 6.528, 7.451], [1.227, 7.792, 9.722], [0.659, 2.031, 14.01], [7.77, 8.082, 7.944], [7.372, 8.624, 9.387], [9.642, 6.25, 9.872], [9.162, 8.438, 5.696], [3.307, 0.58, 7.824], [8.145, 5.875, 9.468], [0.793, 1.33, 12.507], [10.196, 3.874, 11.811], [0.934, 4.253, 5.918], [2.474, 3.385, 11.921], [4.21, 3.451, 8.71], [7.213, 0.441, 9.516], [5.832, 10.179, 12.864], [1.068, 9.279, 9.094], [9.91, 7.989, 13.103], [0.987, 2.714, 5.296], [4.619, 3.622, 10.278], [1.383, 4.032, 7.447], [1.86, 5.415, 5.284], [4.829, 0.07, 7.572], [1.119, 2.864, 9.878], [8.443, 9.846, 9.738], [2.594, 0.757, 6.369], [7.766, 3.491, 6.364], [6.787, 2.263, 13.189], [0.278, 0.039, 5.488], [2.464, 6.873, 5.755], [9.976, 7.632, 14.667], [0.528, 1.597, 7.678], [0.548, 6.644, 10.605], [1.073, 1.298, 6.148], [7.012, 2.778, 16.01], [10.028, 9.959, 19.813], [6.292, 2.973, 18.049], [2.467, 8.183, 23.114], [0.996, 8.186, 21.721], [9.792, 1.586, 17.58], [8.967, 8.194, 21.513], [2.469, 1.181, 23.114], [8.771, 8.243, 19.439], [7.514, 9.836, 19.592], [3.851, 6.748, 14.614], [1.321, 9.934, 23.535], [1.113, 3.584, 14.13], [2.468, 4.679, 23.112], [10.385, 2.932, 21.998], [3.669, 9.346, 15.477], [7.722, 4.684, 23.098], [3.766, 6.432, 23.484], [5.131, 6.433, 22.008], [0.887, 2.758, 18.263], [3.765, 9.932, 23.489], [4.703, 1.439, 17.557], [7.337, 5.103, 13.161], [9.923, 7.915, 17.637], [8.968, 1.183, 21.516], [5.658, 7.286, 12.624], [1.0, 4.682, 21.715], [5.129, 9.933, 22.011], [3.684, 4.717, 19.458], [10.137, 2.869, 19.872], [7.285, 1.094, 17.845], [10.176, 6.495, 19.843], [3.713, 8.187, 21.528], [2.108, 3.435, 16.769], [7.16, 7.036, 15.178], [5.053, 6.193, 19.863], [4.045, 3.099, 15.069], [6.243, 8.184, 21.715], [5.132, 2.932, 22.008], [8.79, 4.689, 19.402], [4.968, 2.875, 19.774], [6.245, 1.181, 21.722], [7.683, 6.437, 19.651], [10.386, 6.433, 21.997], [0.791, 6.422, 18.12], [9.018, 6.436, 23.466], [6.575, 9.931, 23.533], [7.72, 8.184, 23.1], [8.971, 4.685, 21.513], [6.157, 6.328, 18.246], [1.321, 2.933, 23.535], [9.016, 9.936, 23.476], [3.717, 1.18, 21.528], [7.343, 8.043, 17.728], [8.503, 1.412, 16.055], [7.431, 4.754, 17.81], [7.723, 1.182, 23.104], [10.383, 9.936, 22.001], [3.765, 2.929, 23.484], [3.075, 1.679, 16.2], [8.716, 1.028, 19.435], [6.245, 4.684, 21.714], [6.576, 2.937, 23.529], [1.324, 6.43, 23.529], [2.391, 3.085, 19.569], [9.016, 2.935, 23.469], [8.637, 8.155, 16.079], [3.717, 4.679, 21.528], [3.628, 1.321, 19.409], [0.999, 1.184, 21.719], [6.577, 6.435, 23.528], [4.708, -0.325, 19.728], [4.121, 8.863, 13.339], [5.465, 5.846, 11.047], [5.964, 3.836, 14.521], [10.383, 4.655, 17.92], [3.56, 7.691, 16.101], [4.884, 4.642, 17.724], [10.296, 9.508, 12.796], [9.582, 1.958, 14.478], [7.14, 6.86, 13.458], [7.658, 2.939, 19.536], [0.336, 7.034, 12.156], [2.138, 1.09, 17.978], [8.2, 3.488, 11.947], [2.543, 4.764, 15.08], [2.095, 6.748, 16.524], [5.936, 9.826, 18.058], [4.791, 7.704, 17.359], [2.323, 6.044, 19.179], [8.179, 9.994, 15.739], [7.411, 4.713, 10.321], [1.615, 1.142, 14.992]]}, "notes_on_the_results": {"known_limit": "Where our DFT code holds a lanthanide's 4f shell in the core, it uses pslibrary's PAW files with an added f projector. That projector was set by agreement with VASP, so a repeat in VASP isn't wholly independent. "}, "run_times": ["melt and quench of 2 cells with the learned potential PET-MAD, 64 runs (165 atoms): 2,125 to 6,753 s each on 4 vCPUs (AMD EPYC, Intel Xeon).", "r²SCAN relaxation in our DFT code, 128 runs (165 atoms): 125 to 867 s each on 16 vCPUs (AMD EPYC, Intel Xeon).", "HSE06 single point in our DFT code, 4 runs (165 atoms): 452 to 1,089 s each on 16 vCPUs (AMD EPYC, Intel Xeon)."]}